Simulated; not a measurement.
{"formula": "La3Y3ScSe8", "space_group": "R-3m", "property": "relaxed structure and formation energy", "method": {"name": "r²SCAN+rVV10", "program": "dft"}, "notes": ["A learned potential took the relaxation's first steps, and DFT finished it. No distortion of lower symmetry was looked for, except any that an order of spins or orbitals brings, so the crystal may be unstable against one.", "The hull is built from a list of measured and predicted phases of these elements, in the same method. Most of those were relaxed by a learned potential and then loosely by DFT, which in a few left the potential's cell as it was.", "In our tests the cohesive energies of 22 transition metals missed by 0.4 eV per atom on average, and a compound carries its elements' errors in proportion.", "The states at the Fermi level are averaged over about 0.1 eV.", "A label such as Se1 counts that element's sites, in the structure's order.", "Our list of phases has no other structure of this formula, so none was compared."], "structure": {"cell": {"a": 8.216, "c": 20.637}, "sites": [["La", "9d", 0.5, 0, 0.5], ["Y", "9e", 0.5, 0, 0], ["Sc", "3a", 0, 0, 0], ["Se", "6c", 0, 0, 0.2563], ["Se", "18h", 0.1637, 0.8363, 0.0759]], "relaxed_in": "r²SCAN+rVV10", "before_relaxation": {"source": "a calculated one from the Alexandria database", "space_group": "R-3m", "cell": {"a": 8.26, "c": 20.767}, "sites": [["La", "9d", 0.5, 0, 0.5], ["Y", "9e", 0.5, 0, 0], ["Sc", "3a", 0, 0, 0], ["Se", "6c", 0, 0, 0.2557], ["Se", "18h", 0.1634, 0.8366, 0.0762]]}}, "values": {"formation_energy_eV_per_atom": -2.163, "energy_above_hull_meV_per_atom": 22, "cohesive_energy_eV_per_atom": 5.6, "band_gap_eV": 0.0, "states_at_fermi_level_per_eV_per_atom": 0.45, "unenhanced_sommerfeld_coefficient_mJ_per_K2_per_mol_of_atoms": 1.06, "density_g_per_cm3": 5.62, "volume_Å3_per_atom": 26.81, "magnetic_order": "none", "dimensions_of_bonding": 3, "is_polar": false, "nearest_neighbours_Å": {"Sc–Se": 2.81, "Y–Se": 2.86, "La–Se": 3.01}, "neighbours": {"La": "6 Se at 3.01 Å [LaSe₆ octahedron, angles 84 to 96°]", "Y": "6 Se at 2.86 Å [YSe₆ octahedron, angles 86 to 94°]", "Sc": "6 Se at 2.81 Å [ScSe₆ octahedron]", "Se1": "3 Y at 2.86 Å and 3 La at 3.01 Å", "Se2": "1 Sc at 2.81 Å, 2 Y at 2.86 Å and 2 La at 3.01 Å"}, "lowest_mixture_of_other_formulas": [{"formula": "LaSe", "space_group": "Fm-3m", "share_of_atoms": 0.356, "formation_energy_eV_per_atom": -2.274, "structure_is_from": "the Materials Project"}, {"formula": "Y5Se6", "space_group": "C2/m", "share_of_atoms": 0.342, "formation_energy_eV_per_atom": -2.163, "structure_is_from": "Alexandria"}, {"formula": "LaY2Se4", "space_group": "Cmcm", "share_of_atoms": 0.156, "formation_energy_eV_per_atom": -2.24, "structure_is_from": "Alexandria"}, {"formula": "Sc5Se6", "space_group": "C2/m", "share_of_atoms": 0.147, "formation_energy_eV_per_atom": -1.963, "structure_is_from": "Alexandria"}], "energy_above_that_mixture_meV_per_atom": 22}, "notes_on_the_results": {"notes": ["Through its 6 Se, La shares edges with 4 La, 4 Y and 2 Sc, and corners with 6 Y. Through its 6 Se, Y shares edges with 4 La, 4 Y and 2 Sc, and corners with 6 La. Through its 6 Se, Sc shares edges with 6 La and 6 Y.", "The formation energy is relative to double hcp La, hcp Y (ferromagnetic in r²SCAN+rVV10, unlike the real metal; the moments lower that metal by about 40 meV per Y atom), hcp Sc (ferromagnetic in r²SCAN+rVV10, unlike the real metal; the moments lower that metal by about 40 meV per Sc atom) and trigonal Se.", "No lower state came from starting with parallel spins."], "on_the_method": {"known_error": "On compounds with a large volume per atom in our tests, it missed measured formation enthalpies by 0.06 eV per atom and volumes by 1.7% on average. Its competing phases and elements may have used any of our builds. Put on one zero, their energies agreed within 0.13 meV per atom in nine of ten, but about one magnetic run in fifty ended in another state."}}, "run_times": {"relaxation_and_ground_state": ["The learned potential PET-MAD, first guess at the structure, which DFT may not use (15 atoms): 14 s on 4 vCPUs (AMD EPYC).", "r²SCAN+rVV10 single point, 2 runs (15 atoms): 18 s (108 k-points, light settings) and 27 s (3×3×3 k-mesh, spin-polarised) on 4 vCPUs (AMD EPYC).", "r²SCAN+rVV10 single point, 3 runs (15 atoms): from 11 s (108 k-points, spin-polarised, light settings) to 15 s (6×6×6 k-mesh) on 16 vCPUs (AMD EPYC), summing to 39 s.", "r²SCAN+rVV10 relaxation (15 atoms, 98 k-points, 5 steps): 16 s on 16 vCPUs (AMD EPYC).", "r²SCAN+rVV10 single point with band energies (15 atoms, 5×5×5 k-mesh, bands at 65 k-points): 18 s on 16 vCPUs (AMD EPYC).", "Together these used 23 vCPU-minutes."]}}